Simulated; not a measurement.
{"formula": "YBi3Te6", "space_group": "P2_1/m", "property": "orbital make-up of the electronic states", "method": {"name": "r²SCAN+rVV10, with Löwdin's projections of the states", "program": "our DFT code", "known_error": "In our tests on 61 crystals, our DFT code and VASP agreed within 0.05 eV on a centre and 1 point on a share nine times in ten, but another choice of orbitals often changes a share by 10 to 60% of itself, and typically moves a centre by 0.1 eV, or by 0.3 for an early metal's d and 0.7 for a metal's p."}, "notes": ["Our DFT code projects the states on free atoms' orbitals, made orthogonal by Löwdin's method, and our own script averages over energy, so counts and shares are approximate.", "A shell's centre is the mean energy of the middle 80% of its filled states, over all its element's atoms, and its marks are the means around their 10% and 90% points. Its count includes its share of the bonds, so a formally empty shell has one too.", "Energies are from the valence-band top, and states are counted down to −17 eV. A shell may have gaps between its marks, so its centre is a mean and needn't be a level. Weight in a distant band can pull a mark far out, and the centre too.", "The shares of the highest filled and the lowest empty state are means over any states that are degenerate with them. Those within 0.3 eV can differ, since a flatter band nearby can outweigh that state.", "The rest of the states lies in shells that aren't named, such as most elements' outer s, or in no orbital, as between the atoms. Most metals' empty p shells aren't projected on, so their neighbours' counts and shares take in part of that weight.", "The d shell of Y is wide enough to take in part of the neighbours' states, so its weight in the filled states can be too high.", "These states are calculated without spin–orbit coupling, which would split Bi 6p and Te 5p, and could mix or swap the make-up of the band edges.", "The remaining notes are on the crystal's structure and ground state.", "Without spin–orbit coupling, the gap in r²SCAN+rVV10 of a compound of Pb, Bi or Po can be far wider than the real one, as it is in PbTe and Bi₂Te₃.", "With spin–orbit coupling a gap in r²SCAN+rVV10 is usually too narrow, so it needn't be nearer the real one than the gap without."], "structure": {"cell": {"a": 13.049, "b": 4.325, "c": 13.009, "beta": 109.9}, "sites": [["Y", "2e", 0.1917, 0.25, 0.042], ["Bi", "2e", 0.3407, 0.25, 0.4443], ["Bi", "2e", 0.599, 0.25, 0.1459], ["Bi", "2e", 0.9645, 0.25, 0.6958], ["Te", "2e", 0.1218, 0.25, 0.4776], ["Te", "2e", 0.2359, 0.25, 0.8075], ["Te", "2e", 0.5668, 0.25, 0.3891], ["Te", "2e", 0.6109, 0.25, 0.9208], ["Te", "2e", 0.7658, 0.25, 0.758], ["Te", "2e", 0.9691, 0.25, 0.1015]], "relaxed_in": "r²SCAN+rVV10", "starting_structure": "a calculated one from the Alexandria database"}, "values": {"filled_shells": {"Y 4d": {"electrons_per_atom": 1.9, "centre_eV": null, "lower_mark_eV": null, "upper_mark_eV": -0.9}, "Bi 6s": {"electrons_per_atom": 2.0, "centre_eV": -11.05, "lower_mark_eV": -13.1, "upper_mark_eV": -5.0}, "Bi 6p": {"electrons_per_atom": 2.6, "centre_eV": null, "lower_mark_eV": null, "upper_mark_eV": -1.7}, "Te 5s": {"electrons_per_atom": 1.8, "centre_eV": -10.91, "lower_mark_eV": -12.6, "upper_mark_eV": -8.0}, "Te 5p": {"electrons_per_atom": 4.4, "centre_eV": -2.47, "lower_mark_eV": -4.8, "upper_mark_eV": -0.9}}, "shares_within_0.3_eV_of_the_valence_band_top_percent": {"Te 5p": 83, "Bi 6p": 7, "Bi 6s": 4, "Y 4d": 3, "Te 5s": 1, "the rest": 3}, "shares_within_0.3_eV_of_the_conduction_band_bottom_percent": {"Bi 6p": 62, "Te 5p": 17, "Te 5s": 9, "Y 4d": 8, "the rest": 4}, "shares_of_the_highest_filled_state_percent": {"Te 5p": 86, "Bi 6s": 5, "Bi 6p": 4, "Y 4d": 1, "Te 5s": 1, "the rest": 3}, "shares_of_the_lowest_empty_state_percent": {"Bi 6p": 60, "Te 5p": 15, "Y 4d": 12, "Te 5s": 8, "the rest": 5}}, "ground_state": {"method": "r²SCAN+rVV10", "program": "our DFT code", "energy_above_hull_meV_per_atom": 45, "magnetic_order": "none"}, "notes_on_the_results": {"notes": ["Part of Y 4d lies far down, among the s bands, which pull its lower mark down to −9.2 eV, and can pull its centre too, which comes out at −2.75 eV, so neither is given as a value.", "Part of Bi 6p lies far down, among the s bands, which pull its lower mark down to −9.2 eV, and can pull its centre too, which comes out at −3.83 eV, so neither is given as a value."]}, "run_times": {"this_property": ["Our DFT code, r²SCAN+rVV10 single point with density of states (20 atoms, 63 k-points, 325-point k-mesh for the density of states): 88 s on 16 vCPUs (AMD EPYC)."]}}